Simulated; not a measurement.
{"formula": "Al5C3N", "space_group": "P6_3/mmc", "property": "orbital make-up of the electronic states", "method": {"name": "r²SCAN, with Löwdin's projections of the states", "program": "our DFT code", "known_error": "In our tests on 61 crystals, our DFT code and VASP agreed within 0.05 eV on a centre and 1 point on a share nine times in ten, but another choice of orbitals often changes a share by 10 to 60% of itself, and typically moves a centre by 0.1 eV, or by 0.3 for an early metal's d and 0.7 for a metal's p."}, "notes": ["Our DFT code projects the states on free atoms' orbitals, made orthogonal by Löwdin's method, and our own script averages over energy, so counts and shares are approximate.", "A shell's centre is the mean energy of the middle 80% of its filled states, over all its element's atoms, and its marks are the means around their 10% and 90% points. Its count includes its share of the bonds, so a formally empty shell has one too.", "Energies are from the valence-band top, and states are counted down to −12 eV. A shell may have gaps between its marks, so its centre is a mean and needn't be a level. Weight in a distant band can pull a mark far out, and the centre too.", "The shares of the highest filled and the lowest empty state are means over any states that are degenerate with them. Those within 0.3 eV can differ, since a flatter band nearby can outweigh that state.", "The remaining notes are on the crystal's structure and ground state.", "A measured crystal that otherwise matches it is reported with a distortion to a lower symmetry, which the calculated one lacks.", "The gap in r²SCAN is typically 20 to 30% too narrow, by our tests."], "caution": "Some of these results are doubtful; see the notes after them.", "values": {"filled_shells": {"Al 3p": {"electrons_per_atom": 1.3, "centre_eV": -5.52, "lower_mark_eV": -11.2, "upper_mark_eV": -1.3}, "C 2p": {"electrons_per_atom": 3.9, "centre_eV": -2.63, "lower_mark_eV": -6.0, "upper_mark_eV": -0.7}, "N 2p": {"electrons_per_atom": 4.6, "centre_eV": -4.57, "lower_mark_eV": -6.8, "upper_mark_eV": -1.4}}, "shares_within_0.3_eV_of_the_valence_band_top_percent": {"C 2p": 83, "Al 3p": 9, "N 2p": 4, "the rest": 3}, "shares_within_0.3_eV_of_the_conduction_band_bottom_percent": {"Al 3p": 50, "C 2p": 5, "N 2p": 1, "the rest": 43}, "shares_of_the_highest_filled_state_percent": {"C 2p": 87, "Al 3p": 6, "N 2p": 3, "the rest": 3}, "shares_of_the_lowest_empty_state_percent": {"Al 3p": 52, "C 2p": 3, "the rest": 45}}, "structure": {"cell": {"a": 3.328, "c": 20.805}, "sites": [["Al", "2c", "1/3", "2/3", 0.25], ["Al", "4e", 0, 0, 0.1541], ["Al", "4f", "1/3", "2/3", 0.0479], ["C", "2a", 0, 0, 0], ["C", "4f", "1/3", "2/3", 0.1401], ["N", "2b", 0, 0, 0.25]], "relaxed_in": "r²SCAN", "starting_structure": "a calculated one from the Alexandria database"}, "ground_state": {"method": "r²SCAN", "program": "our DFT code", "energy_above_hull_meV_per_atom": 47, "magnetic_order": "none"}, "notes_on_the_results": {"notes": ["What a shell has below the lowest energy that is counted, as in the 2s bands of N, O and F, is left out, so its count can be short. That limit may run through a band here, so the marks and centres of Al 3p may depend on it.", "The rest of the states lies in shells that aren't named, such as most elements' outer s, or in no orbital, as between the atoms. At the conduction-band bottom it is so large that the named shells are a poor description."]}, "run_times": {"this_property": ["Our DFT code, r²SCAN single point with density of states (18 atoms, 243 k-points, 1,083-point k-mesh for the density of states): 8 s on 16 vCPUs (AMD EPYC)."]}}